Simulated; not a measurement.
{"formula": "MnFeCo2", "space_group": "P4/mmm", "property": "Bader charges", "method": {"name": "r²SCAN, with Bader's analysis of the density", "program": "our DFT code", "known_error": "In our tests on over 100 crystals, our DFT code's and VASP's mean charges of an element differed by 0.01 e in the median, and by about 0.3 e at most, in perchlorates, where our DFT code's match a calculation with all the electrons."}, "notes": ["A Bader charge is not an oxidation state: in a salt it's usually smaller, and in an alloy it also counts how the atoms share the space.", "Our own script averages the atoms' charges, and gives any maximum of the density on a bond between two like atoms of a non-metal or metalloid to those atoms.", "Electrons between the atoms, as in an electride, count as an atom's unless the density has a maximum there.", "The remaining notes are on the crystal's structure and ground state.", "r²SCAN puts the magnetic metals Cr, Fe and Co too low in energy beside many of their compounds, so one that has been made can seem unstable, most of all where that element is among its competing phases.", "r²SCAN can give a metal moments that are too large, or that the real one lacks, and can choose the wrong order."], "values": {"mean_charges_e": {"Mn": 0.45, "Fe": 0.28, "Co": -0.37}, "mean_basin_volumes_Å3": {"Mn": 10.6, "Fe": 10.9, "Co": 12.2}}, "structure": {"cell": {"a": 4.023, "c": 2.838}, "sites": [["Mn", "1a", 0, 0, 0], ["Fe", "1c", 0.5, 0.5, 0], ["Co", "2e", 0, 0.5, 0.5]], "relaxed_in": "r²SCAN", "starting_structure": "a calculated one from the Alexandria database"}, "ground_state": {"method": "r²SCAN", "program": "our DFT code", "energy_above_hull_meV_per_atom": 15, "magnetic_order": "ferromagnetic"}, "run_times": {"this_property": ["Our DFT code, r²SCAN single point with Bader charges (4 atoms, 4,608 k-points, spin-polarised): 71 s on 4 vCPUs (AMD EPYC)."]}}